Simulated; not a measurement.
{"formula": "LiTiO2", "space_group": "Fddd", "property": "orbital make-up of the electronic states", "method": {"name": "r²SCAN+U (U = 1.4 eV on Ti), with Löwdin's projections of the states", "program": "our DFT code", "known_error": "In our tests on eleven compounds of Cr to Ni, VASP's U, which acts on other orbitals than our DFT code's, gave the d states 1 to 9 points more of the valence edge, in one made the lowest empty state another band's, and moved the d states' centre up by up to 0.4 eV and the anion's p down by up to 0.6 in the five where those were compared, while another choice of orbitals often changes a share by 10 to 60% of itself."}, "notes": ["Our DFT code projects the states on free atoms' orbitals, made orthogonal by Löwdin's method, and our own script averages over energy, so counts and shares are approximate.", "A shell's centre is the mean energy of the middle 80% of its filled states, over all its element's atoms, and its marks are the means around their 10% and 90% points. Its count includes its share of the bonds, so a formally empty shell has one too.", "What a shell has below the lowest energy that is counted, as in the 2s bands of N, O and F, is left out, so its count can be short.", "Energies are from the valence-band top, and states are counted down to −12 eV. A shell may have gaps between its marks, so its centre is a mean and needn't be a level. Weight in a distant band can pull a mark far out, and the centre too.", "The U lowers the filled states of the shell that it acts on and raises the empty ones, so these figures depend on its size.", "The shares of the highest filled and the lowest empty state are means over any states that are degenerate with them. Those within 0.3 eV can differ, since a flatter band nearby can outweigh that state.", "The rest of the states lies in shells that aren't named, such as most elements' outer s, or in no orbital, as between the atoms. Most metals' empty p shells aren't projected on, so their neighbours' counts and shares take in part of that weight.", "The remaining notes are on the crystal's structure and ground state.", "r²SCAN+U can choose the wrong magnetic order, or give one to a crystal that really has none.", "A U can give moments to a compound with one d electron that really has none, as it does the metal SrVO₃, and VO₂, whose ions really pair.", "With a U, an order of the d orbitals can distort a crystal far more than it really does."], "caution": "The crystal's structure or ground state is in some doubt; see the notes after the results.", "structure": {"origin_choice": 2, "cell": {"a": 5.734, "b": 5.816, "c": 8.749}, "sites": [["Li", "8a", 0.125, 0.125, 0.125], ["Ti", "8b", 0.125, 0.125, 0.625], ["O", "16g", 0.125, 0.125, 0.3836]], "relaxed_in": "r²SCAN+U (U = 1.4 eV on Ti)", "starting_structure": "a calculated one from the Materials Project"}, "values": {"filled_shells": {"Ti 3d": {"electrons_per_atom": 2.2, "centre_eV": -3.85, "lower_mark_eV": -6.8, "upper_mark_eV": -0.2}, "O 2p": {"electrons_per_atom": 5.1, "centre_eV": -5.3, "lower_mark_eV": -6.8, "upper_mark_eV": -3.8}}, "shares_within_0.3_eV_of_the_valence_band_top_percent": {"Ti 3d": 84, "O 2p": 14, "the rest": 2}, "shares_within_0.3_eV_of_the_conduction_band_bottom_percent": {"Ti 3d": 96, "O 2p": 3, "the rest": 1}, "shares_of_the_highest_filled_state_percent": {"Ti 3d": 86, "O 2p": 12, "the rest": 1}, "shares_of_the_lowest_empty_state_percent": {"Ti 3d": 98, "O 2p": 1, "the rest": 1}}, "ground_state": {"method": "r²SCAN+U", "program": "our DFT code", "energy_above_hull_meV_per_atom": 7, "magnetic_order": "antiferromagnetic"}, "notes_on_the_results": {"notes": ["The remaining notes are on the crystal's structure and ground state.", "The crystal's relaxation began in space group I4_1/amd with 8 atoms in the primitive cell, and didn't keep that symmetry.", "The crystal lies 7 meV per atom above another structure of this formula, one from the Materials Project in space group C2/c.", "The electrons with a U may settle in several states, and this is the lowest that a search found in this cell."]}, "run_times": {"this_property": ["Our DFT code, r²SCAN+U single point with density of states (16 atoms, 180 k-points, 1,440-point k-mesh for the density of states, spin-polarised): 54 s on 16 vCPUs (AMD EPYC)."]}}